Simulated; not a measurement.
{"formula": "Ba3Sb2O7", "space_group": "I4/mmm", "property": "orbital make-up of the electronic states", "method": {"name": "r²SCAN, with Löwdin's projections of the states", "program": "our DFT code", "known_error": "In our tests on 61 crystals, our DFT code and VASP agreed within 0.05 eV on a centre and 1 point on a share nine times in ten, but another choice of orbitals often changes a share by 10 to 60% of itself, and typically moves a centre by 0.1 eV, or by 0.3 for an early metal's d and 0.7 for a metal's p."}, "notes": ["Our DFT code projects the states on free atoms' orbitals, made orthogonal by Löwdin's method, and our own script averages over energy, so counts and shares are approximate.", "A shell's centre is the mean energy of the middle 80% of its filled states, over all its element's atoms, and its marks are the means around their 10% and 90% points. Its count includes its share of the bonds, so a formally empty shell has one too.", "What a shell has below the lowest energy that is counted, as in the 2s bands of N, O and F, is left out, so its count can be short.", "Energies are from the Fermi level, and states are counted down to −12 eV, or −17 for Ba 5p and Sb 5s. A shell may have gaps between its marks, so its centre is a mean and needn't be a level. Weight in a distant band can pull a mark far out, and the centre too.", "Densities of states are of both spins, and are converged to about 5%, except beside narrow peaks and in dips. Those at the Fermi level are averaged over about 0.1 eV, so beside a steep edge they take in its tail.", "The rest of the states lies in shells that aren't named, such as most elements' outer s, or in no orbital, as between the atoms. Most metals' empty p shells aren't projected on, so their neighbours' counts and shares take in part of that weight.", "The empty d shell of Ba is projected on for the shares, and not for the counts.", "The d shell of Ba is wide enough to take in part of the neighbours' states, so its weight at the Fermi level can be too high.", "These states are calculated without spin–orbit coupling, which would split Ba 5p and Sb 5p."], "caution": "The crystal's structure or ground state is in some doubt; see the notes after the results.", "structure": {"cell": {"a": 4.244, "c": 21.911}, "sites": [["Ba", "2a", 0, 0, 0], ["Ba", "4e", 0, 0, 0.1857], ["Sb", "4e", 0, 0, 0.4008], ["O", "2b", 0, 0, 0.5], ["O", "4e", 0, 0, 0.3054], ["O", "8g", 0, 0.5, 0.0986]], "relaxed_in": "r²SCAN", "starting_structure": "a calculated one from the Alexandria database"}, "values": {"filled_shells": {"Ba 5p": {"electrons_per_atom": 5.9, "centre_eV": -13.8, "lower_mark_eV": -14.0, "upper_mark_eV": -13.2}, "Sb 5s": {"electrons_per_atom": 1.2, "centre_eV": -8.07, "lower_mark_eV": -11.9, "upper_mark_eV": -0.5}, "Sb 5p": {"electrons_per_atom": 1.2, "centre_eV": -6.78, "lower_mark_eV": -9.0, "upper_mark_eV": -3.6}, "O 2p": {"electrons_per_atom": 5.1, "centre_eV": -4.66, "lower_mark_eV": -7.4, "upper_mark_eV": -3.5}}, "states_at_the_fermi_level_per_eV_per_atom": 0.14, "mean_states_per_eV_per_atom_in_ranges_from_the_fermi_level": {"−1.5 to 0 eV": 0.082, "−0.3 to 0 eV": 0.12, "0 to 0.3 eV": 0.12, "0 to 1.5 eV": 0.11}, "shares_at_the_fermi_level_percent": {"O 2p": 44, "Sb 5s": 34, "Sb 5p": 10, "Ba 5d": 2, "the rest": 9}, "states_at_the_fermi_level_per_eV_per_atom_of_its_element": {"Ba 5d": 0.012, "Sb 5s": 0.28, "Sb 5p": 0.081, "O 2p": 0.1}}, "ground_state": {"method": "r²SCAN", "program": "our DFT code", "energy_above_hull_meV_per_atom": 119, "magnetic_order": "none"}, "notes_on_the_results": {"notes": ["Within 1.5 eV of the Fermi level the density of states, per eV and atom and averaged over about 0.1 eV, is highest (0.16) at +1.40 eV. Within 1.5 eV of the Fermi level it is lowest (0.037) at the lower end of that range.", "The remaining notes are on the crystal's structure and ground state.", "By the formula's charges, its Sb has a partly filled s shell, so in the real crystal those ions may split into two valences and open a gap. In our tests BaBiO₃, SrBiO₃ and BiO₂ were metals with one Bi site, but had gaps in lower forms with two."]}, "run_times": {"this_property": ["Our DFT code, r²SCAN single point with density of states, 2 runs (12 atoms, 9×9×9 k-mesh, 16×16×16 k-mesh for the density of states): 35 to 40 s each on 16 vCPUs.", "Of these, the runs added for the analysis of the shells (methods run: r²SCAN) used 11 vCPU-minutes.", "Of these, the runs added for the analysis of the Fermi level (methods run: r²SCAN) used 9.3 vCPU-minutes.", "A calculation may also rest on runs that weren't added for it."]}}